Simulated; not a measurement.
{"formula": "ZnCl2", "space_group": "P4_2/nmc", "property": "large polarons", "method": {"name": "r²SCAN+rVV10, by Fröhlich's model and Feynman's solution of it, from the band masses, the Born charges and the vibrations at Γ, with the response to a field in r²SCAN", "program": "dft", "known_error": "In our tests on six simple semiconductors and halides, the electrons' coupling lay within 20% of the value that follows from measurements in five (listed by Devreese, arXiv:cond-mat/0004497) and was half of it in CuCl (whose measured phonon we took from memory), and holes, edges of d or f bands and compounds of Pb, Bi or Po weren't tested."}, "notes": ["Masses are in electron masses, at the polar phonons' energy from each band edge, and α is the Fröhlich coupling. The model leaves out short-range forces, which can trap a carrier whatever its α.", "The remaining notes are on the crystal's structure and ground state.", "The gap of a halide in r²SCAN+rVV10 is typically 25 to 35% too narrow, by our tests."], "caution": "Some of these results are doubtful; see the notes after them.", "values": {"electron_frohlich_coupling": 2.36, "electron_polaron_binding_meV": 57, "electron_polaron_mass_m_e": 0.61, "hole_frohlich_coupling": 5.2, "hole_polaron_binding_meV": 133, "hole_polaron_mass_m_e": null, "mean_longitudinal_polar_phonon_meV": 24}, "structure": {"origin_choice": 2, "cell": {"a": 3.661, "c": 10.553}, "sites": [["Zn", "2a", 0.75, 0.25, 0.75], ["Cl", "4d", 0.25, 0.25, 0.1222]], "relaxed_in": "r²SCAN+rVV10", "starting_structure": "a calculated one from the Materials Project"}, "ground_state": {"method": "r²SCAN+rVV10", "program": "dft", "energy_above_hull_meV_per_atom": 0, "magnetic_order": "none"}, "notes_on_the_results": {"notes": ["ε∞ is 3.04 and ε₀ is 5.90, and 1/ε∞ − 1/ε₀, as a mean over directions, is 0.153. The longitudinal polar modes that screen most lie between 12 and 39 meV. One mean stands for them only roughly.", "Electrons, at Γ: the conductivity mass is 0.38, and α uses ⟨√m⟩² = 0.38. Summed over the polar modes, α is 2.36, and with a mean phonon of 24 meV the length √(ħ/2mω) is 20.6 Å. The polaron is bound by 57.5 meV, and its mass is 0.61.", "Holes, at Γ: the conductivity mass is 1.7, and α uses ⟨√m⟩² = 1.9, over 2 bands. Summed over the polar modes, α is 5.20, and with a mean phonon of 24 meV the length √(ħ/2mω) is 9.3 Å. The polaron is bound by 133 meV, and its mass is 11. With the band's anisotropy, the coupling is taken to add to the polaron's mass as α = 5.99 would in a round band. The bands' mixing, which is left out, would make the polaron heavier. By direction and band, the masses run from about 0.48 to 8.3 or more, so one mass stands for them only roughly. The polaron's mass counts as no value, since at so strong a coupling it rises steeply with any error in α, and the carrier may trap itself."]}, "run_times": {"this_property": ["r²SCAN+rVV10 finite-difference Γ-point phonons with their ground state (6 atoms, 100 k-points): 21 s on 16 vCPUs (Intel Xeon).", "r²SCAN DFPT permittivity and Born charges with their ground state (6 atoms, 100 k-points, further k-points of its own for the field's response): 30 s on 4 vCPUs (Intel Xeon).", "r²SCAN+rVV10 single point with band energies (6 atoms, 100 k-points, bands at 49 k-points): 10 s on 4 vCPUs (Intel Xeon).", "Together these used 8.3 vCPU-minutes."]}}